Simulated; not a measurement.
{"formula": "C6H8Cl2CuN4", "space_group": "P-1", "property": "relaxed structure and formation energy", "method": {"name": "r²SCAN+rVV10", "program": "dft", "known_error": "On molecular and organic crystals with hydrogen in our tests, none with a Hubbard U, it put 14 formation energies 0.1 eV per atom below their measured enthalpies, and made volumes 5% too small, on average. Its competing phases and elements may have used any of our builds. Put on one zero, their energies agreed within 0.13 meV per atom in nine of ten, but about one magnetic run in fifty ended in another state."}, "notes": ["The hull is built from a list of measured and predicted phases of these elements, in the same method. Most of those were relaxed by a learned potential and then loosely by DFT, which in a few left the potential's cell as it was.", "In our tests the cohesive energies of 22 transition metals missed by 0.4 eV per atom on average, and a compound carries its elements' errors in proportion.", "The formation energy leaves out zero-point energy, which matters with so much hydrogen, and in our tests those of compounds rich in N–H bonds lay 0.06 to 0.19 eV per atom below their measured enthalpies.", "An organic compound can lie far above the hull and still keep, since its bonds change only over high barriers.", "The groups are judged by their atoms' distances, and leave out bonds to metals.", "A label such as C1 counts that element's sites, in the structure's order.", "The formation energy is relative to fcc Cu, graphite, N₂ molecules, H₂ molecules and Cl₂ molecules.", "Our list of phases has no other structure of this formula, so none was compared.", "r²SCAN binds monovalent Cu in halides too weakly against divalent Cu and the metal, by 0.3 to 0.5 eV for each Cu atom in our tests against measurement. So it makes the real CuCl, CuBr and CuI unstable, and halides with less Cu too stable.", "Without a U, the gap in r²SCAN+rVV10 of a compound with moments on an open d shell can be several times too narrow.", "r²SCAN+rVV10 can choose the wrong magnetic order, or give one to a crystal that really has none."], "caution": "Some of these results are doubtful; see the notes after them.", "values": {"formation_energy_eV_per_atom": -0.146, "energy_above_hull_meV_per_atom": 262, "cohesive_energy_eV_per_atom": 4.47, "band_gap_eV": 1.4, "gap_is_direct": false, "least_direct_gap_eV": 1.51, "density_g_per_cm3": 2.07, "volume_Å3_per_atom": 10.35, "magnetic_order": "ferromagnetic", "kind_of_order_is_decided_in_this_method": false, "net_moment_μB_per_formula_unit": 1.0, "covalent_groups_of_non_metals_per_formula_unit": {"C3H4N2": 2}, "dimensions_of_bonding": 1, "is_polar": false, "nearest_neighbours_Å": {"N–H": 1.02, "C–H": 1.07, "C–N": 1.33, "Cu–N": 1.95, "H–Cl": 2.32, "Cu–Cl": 2.35}, "neighbours": {"Cu": "2 N at 1.95 and 1.96 Å (179° apart) and 4 Cl (2 at 2.35 to 2.37 and 2 at 2.82 to 2.91 Å) [CuN₂Cl₄ octahedron, uneven bonds; 2 more N at 2.91 Å]", "C1, C2, C4 and C5": "1 H at 1.07 to 1.08 Å, 1 N at 1.33 to 1.34 Å and 1 C at 1.38 to 1.40 Å (N–C–C 107 to 110°)", "C3 and C6": "1 H at 1.08 Å and 2 C at 1.38 to 1.40 Å (C–C–C 105°)", "N1 and N4": "1 H at 1.02 Å, 1 C at 1.34 Å and 1 N at 1.34 Å (C–N–N 112°)", "N2 and N3": "1 C at 1.33 to 1.34 Å, 1 N at 1.34 Å (C–N–N 106°) and 1 Cu at 1.95 to 1.96 Å", "H1, H2, H3, H6, H7 and H8": "1 C at 1.07 to 1.08 Å", "H4 and H5": "1 N at 1.02 Å, facing 1 Cl at 2.32 to 2.42 Å (N–H···Cl 125 to 131°)", "Cl1": "1 H at 2.32 Å (bonded to another atom) and 2 Cu at 2.35 and 2.91 Å (Cu–Cl–Cu 89°)", "Cl2": "2 Cu at 2.37 and 2.82 Å (91° apart)"}, "shortest_distances_of_other_pairs_Å": {"Cu–C": 3.0, "Cu–Cu": 3.71}, "lowest_mixture_of_other_formulas": [{"formula": "NH4Cl", "space_group": "P-43m", "share_of_atoms": 0.571, "formation_energy_eV_per_atom": -0.706, "structure_is_from": "the Materials Project"}, {"formula": "C", "share_of_atoms": 0.286}, {"formula": "N2", "space_group": "P4_2/mnm", "share_of_atoms": 0.095, "formation_energy_eV_per_atom": -0.047, "structure_is_from": "the Materials Project"}, {"formula": "Cu", "share_of_atoms": 0.048}], "energy_above_that_mixture_meV_per_atom": 262}, "measured": ["Measured at 100 K: a = 3.761 Å, b = 8.889 Å, c = 13.649 Å, α = 86.21°, β = 86.88° and γ = 78.56° (Adams et al., Dalton Transactions, 2010; COD 7026099). The relaxed volume is 2.5% smaller. In the measured cell, the relaxed fractional coordinates put every atom but H within 0.04 Å of its measured place, and every H within 0.18 Å. A measured place of H is often rough, above all where it was found with X-rays, which hardly see H and put it too near the atom that it is bonded to.", "Measured: volume 10.61 Å³/atom (100 K, diffraction)."], "structure": {"cell": {"a": 3.705, "b": 8.806, "c": 13.63, "alpha": 86.62, "beta": 87.07, "gamma": 78.5}, "sites": [["Cu", "2i", -0.0003, 0.4986, 0.2502], ["C", "2i", 0.0313, 0.1672, 0.2009], ["C", "2i", 0.1098, 0.169, 0.5478], ["C", "2i", 0.1202, 0.0723, 0.1211], ["C", "2i", 0.2374, 0.1666, 0.0463], ["C", "2i", 0.2933, 0.1717, 0.6991], ["C", "2i", 0.31, 0.0766, 0.6197], ["N", "2i", 0.0103, 0.6911, 0.4156], ["N", "2i", 0.0905, 0.3096, 0.1765], ["N", "2i", 0.0964, 0.3123, 0.6767], ["N", "2i", 0.2151, 0.3064, 0.0822], ["H", "2i", 0.0393, 0.148, 0.4748], ["H", "2i", 0.0751, 0.8581, 0.7264], ["H", "2i", 0.1021, 0.9519, 0.1186], ["H", "2i", 0.1862, 0.5982, 0.4453], ["H", "2i", 0.294, 0.4024, 0.0502], ["H", "2i", 0.3335, 0.1465, 0.9715], ["H", "2i", 0.4163, 0.1481, 0.7697], ["H", "2i", 0.4476, 0.957, 0.6155], ["Cl", "2i", 0.3597, 0.6167, 0.1333], ["Cl", "2i", 0.3851, 0.6088, 0.6329]], "relaxed_in": "r²SCAN+rVV10", "before_relaxation": {"source": "a measured one from the Crystallography Open Database", "space_group": "P-1", "cell": {"a": 3.761, "b": 8.889, "c": 13.649, "alpha": 86.21, "beta": 86.88, "gamma": 78.56}, "sites": [["Cu", "2i", 0.0016, 0.499, 0.25], ["C", "2i", 0.0274, 0.171, 0.2], ["C", "2i", 0.1079, 0.1718, 0.5478], ["C", "2i", 0.1198, 0.0756, 0.1211], ["C", "2i", 0.2402, 0.1696, 0.0466], ["C", "2i", 0.2904, 0.1742, 0.698], ["C", "2i", 0.3068, 0.08, 0.6197], ["N", "2i", 0.0139, 0.6906, 0.4158], ["N", "2i", 0.0916, 0.311, 0.1766], ["N", "2i", 0.0935, 0.3128, 0.677], ["N", "2i", 0.2197, 0.3075, 0.0829], ["H", "2i", 0.066, 0.1425, 0.4844], ["H", "2i", 0.0687, 0.8603, 0.7379], ["H", "2i", 0.1038, 0.9705, 0.1191], ["H", "2i", 0.147, 0.6122, 0.448], ["H", "2i", 0.2828, 0.3866, 0.0492], ["H", "2i", 0.3217, 0.1415, 0.982], ["H", "2i", 0.4048, 0.1434, 0.7584], ["H", "2i", 0.4276, 0.9758, 0.6162], ["Cl", "2i", 0.3587, 0.6151, 0.1343], ["Cl", "2i", 0.3826, 0.6058, 0.6348]]}}, "notes_on_the_results": {"notes": ["DFT reaches this structure both by itself and after a learned potential has taken the relaxation's first steps. No distortion of lower symmetry was looked for, except any that an order of spins or orbitals brings, so the crystal may be unstable against one.", "Another state ties with parallel spins, which are shown by convention.", "The lowest orders that were compared lie within 1 meV per magnetic atom of each other, so in this method the crystal would order only below about 10 K, if at all, unless other pairs of spins couple more strongly.", "Through its 2 N and 4 Cl, Cu shares edges with 2 Cu. That count leaves out C.", "The strongest bonds, judged by their lengths, form chains, and the shortest contact between those is H–H at 2.25 Å. Between atoms other than H it is N–Cl at 3.32 Å.", "The magnetic order is undecided, since the lowest states are too close to rank with confidence.", "The gap depends on the order: in r²SCAN+rVV10 and on the same k-points, another state, with opposed spins and no net moment, has a gap that is 0.17 eV wider.", "The band gap is indirect, from Γ to the zone-boundary point k = (0.5, 0.5, 0.5). Both edges of the gap belong to the minority spin. The least direct gap within one spin lies at the zone-boundary point k = (0, 0.5, 0). Here k is in the reciprocal axes of the conventional cell."]}, "run_times": {"relaxation_and_ground_state": ["The learned potential PET-MAD, first guess at the structure, which DFT may not use (42 atoms): 17 s on 4 vCPUs (Intel Xeon).", "r²SCAN+rVV10 single point, 23 runs: from 8 s (42 atoms, 20 k-points, spin-polarised, light settings) to 20 s (84 atoms, 10 k-points, spin-polarised, light settings) on 16 vCPUs (AMD EPYC), summing to 5.3 min.", "r²SCAN+rVV10 relaxation, 5 runs (spin-polarised): from 26 s (42 atoms, 16 k-points, 8 steps) to 70 s (84 atoms, 60 k-points, 2 steps) on 16 vCPUs (AMD EPYC), summing to 3.6 min.", "r²SCAN+rVV10 single point with band energies, 2 runs (42 atoms, 120 k-points, spin-polarised): 36 s (bands at 36 k-points) and 64 s (bands at 105 k-points) on 16 vCPUs (AMD EPYC).", "Together these used 2.8 vCPU-hours."]}}